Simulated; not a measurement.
{"formula": "La2H4Po", "space_group": "R-3m", "property": "refractive index and optical absorption", "method": {"name": "r²SCAN with spin–orbit coupling, by independent particles, with the shift that would give HSE06's gap without the coupling, and without excitons, local fields or phonons", "program": "dft", "known_error": "In our tests it missed 15 measured gaps of compounds of Tl, Pb or Bi by 0.4 eV on average, mostly too low, and eight refractive indices were 4% too high."}, "notes": ["Each transition is smeared by 0.1 eV, which limits how well an onset is placed.", "r²SCAN misplaces the f levels of La, so the transitions from or to them are unreliable.", "The remaining notes are on the crystal's structure and ground state.", "Nearly all the compounds of Po from which the hull is built are copies of like elements' compounds, so a missing competing phase is likelier than usual.", "Without spin–orbit coupling, the gap in r²SCAN of a compound of Pb, Bi or Po can be far wider than the real one, as it is in PbTe and Bi₂Te₃.", "With spin–orbit coupling a gap in r²SCAN is usually too narrow, so it needn't be nearer the real one than the gap without."], "caution": "Some of these results are doubtful; see the notes after them.", "structure": {"cell": {"a": 4.146, "c": 24.352}, "sites": [["La", "6c", 0, 0, 0.2371], ["H", "6c", 0, 0, 0.1369], ["H", "6c", 0, 0, 0.4361], ["Po", "3a", 0, 0, 0]], "relaxed_in": "r²SCAN", "starting_structure": "a guess, made by putting other elements into another crystal's structure, with its cell estimated from like compounds, by learned potentials and a fit to DFT's volumes"}, "values": {"refractive_index_at_long_wavelengths": 2.83, "electronic_permittivity": 8.0, "refractive_index_at_589_nm": 3.37, "refractive_index_at_589_nm_by_polarisation": {"across c": 3.34, "along c": 3.42}, "birefringence_at_long_wavelengths": 0.106, "birefringence_at_589_nm": 0.075, "abbe_number": null, "onset_of_direct_absorption_at_1_per_μm_eV": 1.88, "onset_above_band_gap_eV": 0.28, "onset_of_direct_absorption_at_10_per_μm_eV": 2.42, "direct_absorption_at_589_nm_per_μm": 5.0, "efficiency_of_an_ideal_solar_cell_0.5_μm_thick_by_direct_absorption_percent": 20.6}, "ground_state": {"method": "r²SCAN", "program": "dft", "energy_above_hull_meV_per_atom": 2, "magnetic_order": "none"}, "notes_on_the_results": {"notes": ["Every transition is moved up by 0.26 eV, which without the coupling would make the least direct gap 2.43 eV, as in HSE06. The coupling narrows r²SCAN's least direct gap by 0.57 eV, to 1.59 eV, which the shift makes 1.86 eV. It narrows r²SCAN's band gap by 0.53 eV, and the same change turns the 2.13 eV in HSE06 into 1.60 eV.", "The absorption at 589 nm is rough: near that height above the edge, a sum on this k-mesh without the coupling is up to 30% off the converged absorption. The absorption that is given below without the coupling is the converged one.", "The polarisations' onsets lie close together: their spread, from where one reaches 1 per μm to where all do, is 0.06 eV.", "Up to 9 eV, the mean ε₂, smoothed by 0.1 eV, has peaks of 8.8 at 3.3 eV and 12 at 4.7 eV.", "Light of 589 nm lies above the direct gap, so the index there is the real part of a complex one, which we haven't tested and which can change fast with the wavelength. The mean index rises by 0.2040 from 656 to 486 nm, for an Abbe number of 11.6, which doesn't count, since the crystal absorbs at or near those wavelengths.", "Sunlight (AM1.5G) offers 25.5 mA/cm² above the band gap of 1.60 eV, of which a film 500 nm thick on a mirror, with no reflection at its front, absorbs 17.3 by direct transitions. With only the radiative loss of a perfect absorber with that gap, a film's efficiency would be 20.6%.", "Without the coupling, by the same functional and shift, absorption would reach 1 per μm at 2.43 eV, which is 0.30 eV above its band gap of 2.13 eV; the index at 589 nm would be 3.14; a film's efficiency would be 11.9%."]}, "run_times": {"this_property": ["r²SCAN single point (7 atoms, 100 k-points): 5 s on 4 vCPUs (Intel Xeon).", "HSE06 single point with band energies (7 atoms, 100 k-points, bands at 4 k-points): 16 s on 16 vCPUs (Intel Xeon).", "r²SCAN+SOC single point with band energies (7 atoms, 100 k-points, with a search for the band edges over many further k-points): 49 s on 16 vCPUs (Intel Xeon).", "r²SCAN+SOC single point with independent-particle optics (7 atoms, 196 k-points, 24,500-point k-mesh for the optics, 98 empty bands): 15 min on 32 vCPUs (Intel Xeon).", "r²SCAN single point with independent-particle optics (7 atoms, 196 k-points, 24,500-point k-mesh for the optics, 49 empty bands): 2.3 min on 16 vCPUs (Intel Xeon).", "r²SCAN single point with independent-particle optics (7 atoms, 196 k-points, 49 empty bands, k·p interpolation between the k-points): 5.2 min on 4 vCPUs (Intel Xeon).", "Together these used 9.4 vCPU-hours."]}}